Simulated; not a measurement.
{"formula": "Sc5Mg2Pd2Pt", "space_group": "P4/mbm", "property": "relaxed structure and formation energy", "method": {"name": "r²SCAN", "program": "dft", "known_error": "On alloys and other crystals with few anions or none in our tests, it missed measured formation enthalpies by 0.05 eV per atom and volumes by 1.5% on average. Its competing phases and elements may have used any of our builds. Put on one zero, their energies agreed within 0.13 meV per atom in nine of ten, but about one magnetic run in fifty ended in another state."}, "notes": ["A learned potential took the relaxation's first steps, and DFT finished it. No distortion of lower symmetry was looked for, except any that an order of spins or orbitals brings, so the crystal may be unstable against one.", "The values with spin–orbit coupling rest on a further run, with no atom moved. All the others leave it out.", "The hull is built from a list of measured and predicted phases of these elements, in the same method. Most of those were relaxed by a learned potential and then loosely by DFT, which in a few left the potential's cell as it was.", "In our tests the cohesive energies of 22 transition metals missed by 0.4 eV per atom on average, and a compound carries its elements' errors in proportion.", "The states at the Fermi level are averaged over about 0.1 eV.", "A label such as Sc1 counts that element's sites, in the structure's order.", "The formation energy is relative to hcp Sc (ferromagnetic in r²SCAN, unlike the real metal; the moments lower that metal by about 40 meV per Sc atom), hcp Mg, fcc Pd (ferromagnetic in r²SCAN, unlike the real metal; the moments lower that metal by about 10 meV per Pd atom) and fcc Pt.", "Our list of phases has no other structure of this formula, so none was compared."], "values": {"formation_energy_eV_per_atom": -0.661, "energy_above_hull_meV_per_atom": 41, "cohesive_energy_eV_per_atom": 4.41, "band_gap_eV": 0.0, "states_at_fermi_level_per_eV_per_atom": 0.68, "unenhanced_sommerfeld_coefficient_mJ_per_K2_per_mol_of_atoms": 1.6, "density_g_per_cm3": 5.4, "volume_Å3_per_atom": 20.93, "magnetic_order": "none", "formation_energy_with_spin_orbit_eV_per_atom": -0.658, "band_gap_with_spin_orbit_eV": 0.0, "states_at_fermi_level_with_spin_orbit_per_eV_per_atom": 0.63, "dimensions_of_bonding": 3, "is_polar": false, "nearest_neighbours_Å": {"Sc–Pd": 2.68, "Sc–Pt": 2.82, "Mg–Pd": 3.03}, "neighbours": {"Sc1": "4 Pd at 2.69 Å, 4 Mg at 3.24 Å and 6 Sc (2 at 3.34 and 4 at 3.53 Å)", "Sc2": "2 Pd at 2.68 Å, 2 Pt at 2.82 Å, 5 Sc (2 at 3.21, 2 at 3.34 and 1 at 3.53 Å) and 4 Mg (2 at 3.35 and 2 at 3.50 Å)", "Mg": "3 Pd (1 at 3.03 and 2 at 3.49 Å), 10 Sc (2 at 3.24, 4 at 3.35 and 4 at 3.50 Å) and 2 Mg at 3.34 Å", "Pd": "6 Sc (4 at 2.68 and 2 at 2.69 Å), 3 Mg (1 at 3.03 and 2 at 3.49 Å) and 2 Pd at 3.34 Å", "Pt": "8 Sc at 2.82 Å [cube]"}, "shortest_distances_of_other_pairs_Å": {"Pt–Pt": 3.34}, "lowest_mixture_of_other_formulas": [{"formula": "Sc5Mg4Pd2", "space_group": "Pbam", "share_of_atoms": 0.367, "formation_energy_eV_per_atom": -0.387, "structure_is_by_analogy": true}, {"formula": "Sc2MgPd2", "space_group": "P4/mbm", "share_of_atoms": 0.333, "formation_energy_eV_per_atom": -0.738, "structure_is_from": "OQMD"}, {"formula": "Sc2Pt", "space_group": "Pnma", "share_of_atoms": 0.3, "formation_energy_eV_per_atom": -1.047, "structure_is_from": "the Materials Project"}], "energy_above_that_mixture_meV_per_atom": 41}, "structure": {"cell": {"a": 11.198, "c": 3.339}, "sites": [["Sc", "2c", 0, 0.5, 0.5], ["Sc", "8j", 0.0654, 0.1917, 0.5], ["Mg", "4g", 0.1754, 0.6754, 0], ["Pd", "4g", 0.3665, 0.8665, 0], ["Pt", "2a", 0, 0, 0]], "relaxed_in": "r²SCAN", "before_relaxation": {"source": "a calculated one from the Alexandria database", "space_group": "P4/mbm", "cell": {"a": 11.128, "c": 3.415}, "sites": [["Sc", "2c", 0, 0.5, 0.5], ["Sc", "8j", 0.0662, 0.1914, 0.5], ["Mg", "4g", 0.1746, 0.6746, 0], ["Pd", "4g", 0.3662, 0.8662, 0], ["Pt", "2a", 0, 0, 0]]}}, "notes_on_the_results": {"notes": ["No lower state came from starting with parallel or opposed spins."]}, "run_times": {"relaxation_and_ground_state": ["The learned potential PET-MAD, first guess at the structure, which DFT may not use (20 atoms): 12 s on 4 vCPUs (Intel Xeon).", "r²SCAN single point, 2 runs (20 atoms): 25 s (108 k-points, light settings) and 30 s (20 k-points, spin-polarised) on 4 vCPUs (Intel Xeon).", "r²SCAN single point, 10 runs: from 7 s (20 atoms, 256 k-points) to 45 s (40 atoms, 54 k-points, spin-polarised, light settings) on 16 vCPUs, summing to 2.9 min.", "r²SCAN relaxation, 2 runs (20 atoms): 9 s (108 k-points, 5 steps) and 15 s (256 k-points, 4 steps) on 16 vCPUs (AMD EPYC).", "r²SCAN single point with band energies (20 atoms, 108 k-points, bands at 84 k-points): 39 s on 16 vCPUs (Intel Xeon).", "r²SCAN single point with density of states (20 atoms, 81 k-points, 648-point k-mesh for the density of states): 28 s on 16 vCPUs (Intel Xeon).", "r²SCAN+SOC single point with density of states (20 atoms, 81 k-points, 648-point k-mesh for the density of states): 88 s on 16 vCPUs (Intel Xeon).", "Together these used 99 vCPU-minutes."]}}